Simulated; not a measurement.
{"formula": "BiAsO3", "space_group": "P2_1/m", "property": "relaxed structure and formation energy", "method": {"name": "r²SCAN+rVV10", "program": "dft", "known_error": "On crystals of molecules or chains in our tests, it missed measured formation enthalpies by 0.07 eV per atom and volumes by 3% on average. Its competing phases and elements may have used any of our builds. Put on one zero, their energies agreed within 0.13 meV per atom in nine of ten, but about one magnetic run in fifty ended in another state."}, "notes": ["A learned potential took the relaxation's first steps, and DFT finished it. No distortion of lower symmetry was looked for, except any that an order of spins or orbitals brings, so the crystal may be unstable against one.", "The values with spin–orbit coupling rest on a further run, with no atom moved. All the others leave it out. In our tests on four compounds of Pb, formation energies lay 0.12 eV per atom below measured enthalpies on average without the coupling, and 0.03 below with it.", "The hull is built from a list of measured and predicted phases of these elements, in the same method. Most of those were relaxed by a learned potential and then loosely by DFT, which in a few left the potential's cell as it was.", "Without spin–orbit coupling, which lowers free atoms of Tl, Pb, Bi and Po, the cohesive energy is too high.", "A label such as O1 counts that element's sites, in the structure's order.", "The formation energy is relative to rhombohedral Bi, grey As and O₂ molecules.", "The gap in r²SCAN+rVV10 is typically 20 to 30% too narrow, by our tests.", "With spin–orbit coupling a gap in r²SCAN+rVV10 is usually too narrow, so it needn't be nearer the real one than the gap without."], "values": {"formation_energy_eV_per_atom": -1.3, "energy_above_hull_meV_per_atom": 98, "cohesive_energy_eV_per_atom": 4.13, "band_gap_eV": 1.9, "gap_is_direct": false, "least_direct_gap_eV": 3.09, "density_g_per_cm3": 6.84, "volume_Å3_per_atom": 16.11, "magnetic_order": "none", "formation_energy_with_spin_orbit_eV_per_atom": -1.207, "band_gap_with_spin_orbit_eV": 1.65, "least_direct_gap_with_spin_orbit_eV": 2.73, "dimensions_of_bonding": 1, "is_polar": false, "nearest_neighbours_Å": {"As–O": 1.72, "Bi–O": 2.14}, "neighbours": {"Bi": "7 O (3 at 2.14 to 2.18 and 4 at 2.77 to 2.94 Å) [BiO₃ trigonal pyramid]", "As": "3 O (1 at 1.72 and 2 at 1.80 Å) [AsO₃ trigonal pyramid]", "O1": "1 As at 1.72 Å and 1 Bi at 2.14 Å (As–O–Bi 140°)", "O2": "1 As at 1.80 Å and 3 Bi (1 at 2.18, 1 at 2.77 and 1 at 2.94 Å)"}, "lowest_mixture_of_other_formulas": [{"formula": "BiAsO4", "space_group": "I4_1/a", "share_of_atoms": 0.9, "formation_energy_eV_per_atom": -1.501, "structure_is_from": "the Materials Project"}, {"formula": "BiAs", "space_group": "R3m", "share_of_atoms": 0.1, "formation_energy_eV_per_atom": -0.046, "structure_is_by_analogy": true}], "energy_above_that_mixture_meV_per_atom": 56}, "structure": {"cell": {"a": 4.157, "b": 5.631, "c": 6.897, "beta": 93.56}, "sites": [["Bi", "2e", 0.1579, 0.25, 0.3219], ["As", "2e", 0.3938, 0.25, 0.8234], ["O", "2e", 0.138, 0.25, 0.0108], ["O", "4f", 0.2298, 0.0113, 0.6737]], "relaxed_in": "r²SCAN+rVV10", "before_relaxation": {"source": "a calculated one from the Alexandria database", "space_group": "P2_1/m", "cell": {"a": 4.232, "b": 5.772, "c": 6.959, "beta": 94.4}, "sites": [["Bi", "2e", 0.1501, 0.25, 0.327], ["As", "2e", 0.3919, 0.25, 0.8276], ["O", "2e", 0.1296, 0.25, 0.0107], ["O", "4f", 0.2355, 0.0128, 0.6692]]}}, "notes_on_the_results": {"notes": ["Through its 7 O, Bi shares edges with 6 Bi and 1 As, and corners with 5 As. Through its 3 O, As shares an edge with 1 Bi, and corners with 5 Bi.", "The strongest bonds, judged by their lengths, form chains, and the shortest contact between those is Bi–O at 2.77 Å.", "The crystal lies 98 meV per atom above another structure of this formula, one built by analogy with a form of SbAsO₃, in space group P2_1/c. That structure has a formation energy of −1.397 eV per atom and 14.9 Å³ per atom, and is listed with 20 atoms in its primitive cell. On its own mesh of k-points, that structure's gap is 3.1 eV in r²SCAN+rVV10.", "No moments survive from a start with parallel spins.", "The band gap is indirect, from the zone-boundary point k = (0.5, 0, 0) to the zone-boundary point k = (0, 0, 0.5). The least direct gap lies at the zone-boundary point k = (0, 0, 0.5). Here k is in the reciprocal axes of the conventional cell."]}, "run_times": {"relaxation_and_ground_state": ["The learned potential PET-MAD, first guess at the structure, which DFT may not use (10 atoms): 15 s on 4 vCPUs (AMD EPYC).", "r²SCAN+rVV10 single point, 2 runs (10 atoms): 6 s (40 k-points) and 9 s (60 k-points, spin-polarised) on 4 vCPUs (Intel Xeon).", "r²SCAN+rVV10 relaxation, 2 runs (10 atoms): 10 s (60 k-points, 12 steps) and 12 s (240 k-points, 2 steps) on 16 vCPUs.", "r²SCAN+rVV10 single point with band energies (10 atoms, 60 k-points, bands at 127 k-points): 9 s on 16 vCPUs (Intel Xeon).", "r²SCAN+rVV10 single point with band energies (10 atoms, 60 k-points, bands at 39 k-points): 9 s on 4 vCPUs (Intel Xeon).", "r²SCAN+rVV10+SOC single point with band energies, 2 runs (10 atoms, 40 k-points): 6 s (bands at 14 k-points) and 12 s (with a search for the band edges over many further k-points) on 16 vCPUs (Intel Xeon).", "Together these used 16 vCPU-minutes."]}}